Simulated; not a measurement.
{"material": "amorphous In₁₃Te₈₇", "family": "selector and phase-change alloys", "design": {"base": "Te", "second": "In", "second_percent": 13, "third": null, "third_percent": 0, "fourth": null, "fourth_percent": 0}, "nominal_atomic_percent": {"In": 13.0, "Te": 87.0}, "method": "One cell of this glass. A learned potential (a NEP) made a melt of about 100 atoms at 1400 K. The DFT code then cooled it on r²SCAN+rVV10's own forces, from 1200 to 300 K at 14 K/ps under 0.3 GPa, at Γ, with large-core PAW datasets, a cutoff of 300 eV, a smearing of 0.15 eV, steps of 12 fs and a loose convergence of the electrons. It then relaxed the atoms and the volume at 0 K, with its usual datasets. One cell's values scatter about the glass's. The load was chosen to bring six trial glasses near their measured densities when a learned potential cooled them. So fast a quench leaves more disorder than a real glass has, and the composition may really crystallise or unmix. The DFT code calculated the cells in r²SCAN+rVV10 at Γ, without spin. A cell counts as relaxed if no force is over 0.15 eV/Å. A learned potential proposes how the ions follow a strain or a field, and directions in which it slides are pinned. That can leave one cell's modulus a fifth too high. The moduli are Voigt's averages, an upper bound. Neighbours are counted within 0.4 Å of the sum of their covalent radii but not across four-membered rings, and their means are over the atoms. The mean bond length averages each kind of bond's median. The formation energy is from the elements' crystals, in the same build and at the same cutoff but on their own k-meshes, with no correction. The electrons' responses are plain r²SCAN's. ε∞ and the Born charges are by perturbation theory, on a shifted 2×2×2 mesh. The spectrum is the DFT code's, of independent electrons on a 2×2×2 mesh, with the empty bands raised by HSE06's shift. Tauc's line is fitted where α is 100,000 to 400,000 per cm. The index is at 1550 nm, from that spectrum alone. The index leaves out the defects' absorption, below the Tauc gap or under 0.25 eV in r²SCAN. From that cut up to the foot of the range of Tauc's fit, or to 0.2 eV above the cut if that is higher, ε₂ is capped by a curve of Tauc's form, (1 − cut/E)², which is scaled to meet the spectrum there, so that ε₂ falls to zero with no step. That shape is a choice. The cut, and the share of ε₂ that the cap keeps, are the whole glass's. A nearly gapless cell's index can be a fifth from the others'. The gap between a cell's HSE06 levels is left out where its gap at Γ in r²SCAN+rVV10 is under 0.25 eV, as such a cell may have a lower state with spin.", "check_against_measurements": "None of these values has been checked against measurements.", "atoms_in_the_cell": {"In": 12, "Te": 85}, "density_g_per_cm3": 5.683, "youngs_modulus_gpa": null, "mean_coordination": 2.557, "mean_bond_length_angstrom": 2.822, "formation_energy_ev_per_atom": -0.023, "refractive_index": 4.31, "tauc_gap_ev": 0.723, "bulk_modulus_gpa": null, "shear_modulus_gpa": null, "hse06_gap_between_levels_at_gamma_ev": null, "failures": ["It gave no response to a field. Its gap in r²SCAN is under 0.25 eV, at Γ or on a 2×2×2 mesh, which is too narrow for a response to a field."], "structure_relaxed_by_dft": {"cubic_cell_side_angstrom": 15.286, "positions_angstrom": {"In": [[4.782, 3.282, 10.12], [14.775, 6.568, 15.003], [2.893, 1.973, 13.456], [11.935, 10.121, 0.694], [13.187, 5.046, 5.905], [9.63, 0.668, 3.649], [11.518, 7.052, 12.845], [3.523, 5.542, 13.297], [4.466, 8.565, 10.561], [5.863, 0.155, 11.67], [3.915, 11.238, 8.238], [7.231, 11.405, 10.983]], "Te": [[1.085, 11.329, 8.142], [0.319, 0.058, 7.982], [1.964, 15.083, 10.212], [9.507, 5.138, 12.339], [0.848, 11.703, 11.272], [12.3, 3.078, 12.601], [2.31, 3.859, 11.319], [2.178, 11.683, 14.467], [4.402, 11.406, 11.042], [7.201, 9.814, 2.165], [13.018, 8.609, 8.402], [13.032, 15.114, 5.391], [3.87, 6.141, 7.248], [3.33, 9.544, 4.655], [14.588, 9.545, 15.061], [8.443, 6.763, 10.381], [9.491, 6.062, 7.875], [8.515, 5.137, 1.466], [4.995, 3.408, 14.714], [10.67, 5.212, 4.427], [2.225, 6.536, 0.291], [8.217, 9.806, 4.759], [14.583, 1.43, 12.706], [13.464, 14.254, 13.904], [14.066, 5.982, 12.366], [6.04, 4.614, 8.008], [14.371, 13.896, 3.197], [1.609, 13.704, 4.424], [0.797, 8.965, 11.846], [12.029, 2.493, 7.136], [0.642, 2.478, 15.021], [5.568, 1.798, 5.664], [3.488, 4.924, 4.687], [11.933, 11.013, 3.308], [10.743, 8.736, 4.327], [5.381, 11.597, 4.451], [8.121, 14.056, 7.766], [6.487, 13.183, 0.071], [10.735, 12.19, 14.439], [0.428, 9.29, 2.257], [8.249, 1.595, 8.564], [14.898, 4.763, 3.47], [12.367, 2.367, 1.626], [3.056, 0.829, 2.174], [2.797, 10.743, 1.665], [12.906, 5.94, 1.723], [6.637, 2.839, 12.222], [8.501, 13.716, 5.015], [2.919, 2.511, 5.912], [0.358, 4.632, 7.4], [9.581, 2.936, 0.138], [10.726, 7.672, 0.183], [1.122, 7.207, 5.519], [9.553, 2.908, 5.501], [13.814, 8.171, 5.746], [5.76, 8.967, 7.912], [0.928, 11.178, 5.361], [8.195, 13.993, 11.285], [6.762, 3.832, 3.148], [4.617, 13.301, 6.518], [14.618, 1.953, 3.44], [5.595, 7.259, 12.699], [10.816, 13.497, 8.77], [10.573, 9.053, 11.07], [7.17, 6.439, 4.337], [5.394, 0.021, 3.342], [12.095, 6.032, 8.73], [10.472, 0.901, 12.631], [12.445, 10.834, 12.34], [13.558, 12.01, 10.108], [12.064, 12.615, 6.552], [10.622, 1.931, 9.898], [7.56, 1.232, 1.624], [1.942, 7.719, 9.694], [0.411, 13.703, 0.129], [5.172, 7.679, 2.939], [3.749, 14.64, 13.256], [2.883, 3.682, 1.621], [8.104, 9.836, 13.097], [11.457, 15.052, 1.714], [8.746, 12.42, 1.519], [14.519, 2.499, 8.849], [4.418, 0.556, 9.131], [5.752, 10.602, 14.558], [8.021, 10.56, 8.434]]}}, "notes_on_the_results": {"why_null": "Values of hse06_gap_between_levels_at_gamma_ev that aren't known to be sound are left out. Values of youngs_modulus_gpa, bulk_modulus_gpa and shear_modulus_gpa that aren't known to be sound are left out."}, "run_times": ["melt and quench on a learned NEP in LAMMPS, and an anneal on PET-MAD-S 1.6, of which only 4 hot melts are used here, 6 runs (97 to 104 atoms): 841 to 1,400 s each on 4 vCPUs (AMD EPYC).", "r²SCAN+rVV10 dynamics in the DFT code, for one of a quench's four stages, 16 runs (97 to 104 atoms): 155 to 255 s each on one H100.", "r²SCAN+rVV10 relaxation, 4 runs (97 to 104 atoms): 168 to 450 s each on 8 vCPUs (Intel Xeon).", "r²SCAN optical spectrum and HSE06 levels in the DFT code, 4 runs (97 to 104 atoms): 177 to 424 s each on 16 vCPUs (AMD EPYC, Intel Xeon).", "r²SCAN+rVV10 elastic constants in the DFT code, with the ions' moves proposed by the learned potential PET-MAD-S 1.6, 4 runs (97 to 104 atoms): 208 to 640 s each on 16 vCPUs (AMD EPYC, Intel Xeon).", "r²SCAN response to a field in the DFT code, 2 runs (97 to 104 atoms): 25 to 37 s each on one H100.", "r²SCAN+rVV10 force constants in the DFT code, along moves proposed by the learned potential PET-MAD-S 1.6, 2 runs (97 to 104 atoms): 180 to 233 s each on 16 vCPUs (AMD EPYC)."]}